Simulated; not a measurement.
{"formula": "NaPdPaTe3", "space_group": "Cmcm", "property": "magnetic ground state among collinear orders", "method": {"name": "r²SCAN+rVV10", "program": "dft", "known_error": "On compounds of Ce, Yb and the actinides in our tests, it told rightly whether a magnet has a net moment or is an antiferromagnet in 29 of 41, and gave moments to 30 of 43 that have no magnetic order. Its competing phases and elements may have used any of our builds. Put on one zero, their energies agreed within 0.13 meV per atom in nine of ten, but about one magnetic run in fifty ended in another state."}, "notes": ["The values leave out spin–orbit coupling.", "Few compounds of Pa have been made, so a missing competing phase is likelier than usual.", "The ground state's two gaps alone don't show whether spin–orbit coupling has inverted the bands.", "Without spin–orbit coupling, a narrow gap in r²SCAN+rVV10 of a compound of Sb, Te, Hg or Tl can be too wide as well as too narrow.", "With spin–orbit coupling a gap in r²SCAN+rVV10 is usually too narrow, unless the bands are inverted, so it needn't be nearer the real one than the gap without."], "values": {"magnetic_order": "none", "kind_of_order_is_decided_in_this_method": true, "net_moment_μB_per_formula_unit": 0.0}, "structure": {"cell": {"a": 4.224, "b": 14.729, "c": 10.926}, "sites": [["Na", "4c", 0, 0.2345, 0.25], ["Pd", "4c", 0, 0.5252, 0.25], ["Pa", "4a", 0, 0, 0], ["Te", "4c", 0, 0.911, 0.25], ["Te", "8f", 0, 0.359, 0.5607]], "relaxed_in": "r²SCAN+rVV10", "starting_structure": "a calculated one from the Alexandria database"}, "ground_state": {"method": "r²SCAN+rVV10", "program": "dft", "energy_above_hull_meV_per_atom": 0}, "notes_on_the_results": {"notes": ["No lower state came from starting with parallel or opposed spins."]}}